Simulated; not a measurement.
{"layers_of": "CoCp", "formula": "CoC5H5", "series": "Only the coverage changes.", "abbreviations": {"Cp": "cyclopentadienyl, C5H5"}, "face": "CoSi₂(111)", "about": "Part of a network of reactions for the thermal atomic layer deposition of CoSi2 on itself. The slab was cut from the crystal at rev-vdW-DF2's lattice (a = 5.349 Å), and is 10.7 Å thick, with its lowest 50% of atoms held and Si outermost. In rev-vdW-DF2 it had the lowest surface energy of 18 endings of 9 low-index faces that aren't polar, each in its smallest cell, at chemical potentials midway between those of the film's equilibria with its two neighbouring solids. In rev-vdW-DF2's tests of this slab with Cl, CO and an adatom, a finer k-mesh than the energies' moved an energy of adsorption by up to 0.02 eV (1.6%), a wider cell (where the site was the same) by 0.01 eV (1.2%), and more held layers by 0.09 eV (7.5%), where the percentages are of those energies' mean size.", "method": "Plane-wave PAW DFT in our DFT code. rev-vdW-DF2 made the structures and vibrations, from starts that learned potentials proposed, and r²SCAN+rVV10, optB88-vdW and RPBE are single points on those structures. optB88-vdW is close kin to rev-vdW-DF2, so their agreement shows little. RPBE has no dispersion, so it binds large fragments too weakly, to the slab and to each other. A star marks what is adsorbed. Energies are electronic, with no zero-point energy unless they say so. PET-MAD ran with D3 dispersion. The slab is Co48Si96, with its lowest 72 atoms held, in a cell of 1.49 nm² by 30 Å, with a dipole correction. Its k-mesh is 2×2 shifted for structures and 3×3 shifted for energies, which are extrapolated from a Gaussian smearing of 0.2 eV. Each energy had a search for lower electronic states. rev-vdW-DF2's also tested for a magnet, and the other methods have spin only where it found one. Each layer is the lowest that was found with every copy whole and touching the slab, and with no atom of the slab over about 1.8 Å from its site. It has to repeat with the cell, so an order that doesn't fit is missed. Copies may not come within bonding distance, of about 1.25 single bonds, except by metal, Si or B atoms, or as bare P. Nothing here tests a layer against breaking up, or against a compound of the film. The cell holds only a few copies, and some counts can't pack evenly in it. So where the binding jumps, and by how much, depends on the cell as well as on the ligand. ", "known_errors": ["Against 9 binding energies of H, O and small molecules on Ru, Rh and Ir, derived from measurements, the mean absolute error was 0.33 eV (29% of the mean size) in rev-vdW-DF2, 0.49 (43%) in r²SCAN+rVV10, 0.33 (29%) in optB88-vdW and 0.29 (25%) in RPBE. In rev-vdW-DF2, all of them were too strong. RPBE's error is mostly that of NH₃ and two alkanes, which it binds too weakly or not at all. In rev-vdW-DF2, 7 differences between them of over 0.2 eV (0.61 on average) were 25% off, and 100% had the right sign. So rev-vdW-DF2 missed our pass mark (0.2 eV and 25%, with differences under 50% off and 85% right in sign). Trends between faces are barely tested. No measured case had a halogen, a precursor or a large ligand, or was on Mo or a compound.", "Against the 7 densest layers seen in vacuum on Ru and Rh, the mean absolute error was 0.10 of a layer (17% of the mean size) in rev-vdW-DF2, 0.14 (23%) in r²SCAN+rVV10, 0.10 (17%) in optB88-vdW and 0.08 (14%) in RPBE. Ours end where one more molecule binds by under 30 kT, partly at assumed temperatures, and Cl's and Br's were 56% and 31% too dense in rev-vdW-DF2, though slow sticking may limit the measured ones. Against 2 measured falls of binding with coverage on Ru, the mean absolute error was 0.18 eV (41% of the mean size) in rev-vdW-DF2, 0.15 (34%) in r²SCAN+rVV10, 0.18 (40%) in optB88-vdW and 0.07 (16%) in RPBE. So rev-vdW-DF2 met our pass mark (20% in the layers, and 0.2 eV and 50% in the falls). No measured case was of a large ligand, or on Mo or a compound.", "For 42 random fragments and faces, a search twice as long from another seed differed by 0.010 eV a copy on average over 216 counts (4% of their mean change with coverage), and 0.24 at worst, where no atom of the slab had moved by over 0.8 Å. Where one had, it was 0.037 eV a copy on average over 69 counts (11% of their mean change with coverage), and 0.23 at worst.", "In 54 random cases with no spin in the narrower cells, VASP's r²SCAN+rVV10 gave the changes in a copy's mean energy with coverage within 0.011 eV of this program's on average (2.4% of their mean size), and 0.05 eV at worst."], "search": "At each count the learned potential PET-MAD began 64 to 96 relaxations, of ordered and random arrangements and of changes to the lowest. Another learned potential also ranked the lowest, with short anneals. DFT relaxed up to 4 of each count, and a lower one may exist.", "reaction": "Co(solid) + 5 CH4(g) → Co(Cp)* + 7.5 H2(g)", "how_to_read": "A further copy's energy is the mean for those added since the row before. Structures have z from the clean slab's highest atom, and leave out H. Distances between copies leave out H.", "clean_face_in_rev-vdW-DF2": {"sides_Å": [[13.1, 0.0], [-6.55, 11.35]], "repeats_of_its_smallest_cell": 12, "work_function_eV": 5.15, "highest_atoms_Å": "Si -2.18 7.56 -1.45; Si 4.37 0.00 -1.45; Si 1.09 1.89 -1.45; Si 1.09 5.67 -1.45; Si 1.09 9.46 -1.45; Si 4.37 3.78 -1.45; Si 4.37 7.56 -1.45; Si 10.92 0.00 -1.45; Si 7.64 1.89 -1.45; Si 7.64 5.67 -1.45; Si -5.46 9.46 -1.45; Si -2.18 3.78 -1.45; Co -1.09 5.67 -0.69; Co -1.09 9.45 -0.69; Co 2.18 0.00 -0.69; Co 2.18 3.78 -0.69; Co 2.18 7.56 -0.69; Co 5.46 1.89 -0.69; Co 5.46 5.67 -0.69; Co 5.46 9.45 -0.69; Co 8.73 0.00 -0.69; Co 8.73 3.78 -0.69; Co -4.37 7.56 -0.69; Co -1.09 1.89 -0.69; Si -3.28 5.67 0.00; Si -3.28 9.45 0.00; Si 0.00 0.00 0.00; Si 0.00 3.78 0.00; Si 0.00 7.56 0.00; Si 3.27 1.89 0.00; Si 3.27 5.67 0.00; Si 3.27 9.45 0.00; Si 6.55 0.00 0.00; Si 6.55 3.78 0.00; Si 6.55 7.56 0.00; Si 9.82 1.89 0.00"}, "layers": [{"copies": 1, "per_nm²": 0.7, "each_further_copy_eV": {"rev-vdW-DF2": 4.04, "r²SCAN+rVV10": 4.66, "optB88-vdW": 4.15, "RPBE": 5.3, "range": "1.26 eV, 28% of their mean size (0.62 eV without RPBE)", "signs": "agree"}, "in_rev-vdW-DF2": {"copies_by_their_bonds": {"Co to 3 Co and 4 Si": 1}, "bonds_to_the_slab_Å": {"Co–Co": "2.73 to 2.74", "Co–Si": "2.47 to 2.61"}, "mean_bader_charge_e": 0.19, "work_function_eV": 4.35, "largest_move_of_a_slab_atom_Å": 0.11, "structure_Å": "Co 10.92 -0.01 1.05; C 9.71 0.03 2.75; C 10.59 1.16 2.75; C 11.94 0.68 2.74; C 11.89 -0.75 2.74; C 10.52 -1.15 2.75"}}, {"copies": 2, "per_nm²": 1.3, "each_further_copy_eV": {"rev-vdW-DF2": 4.19, "r²SCAN+rVV10": 4.82, "optB88-vdW": 4.29, "RPBE": 5.49, "range": "1.30 eV, 28% of their mean size (0.63 eV without RPBE)", "signs": "agree"}, "mean_of_all_copies_eV": {"rev-vdW-DF2": 4.12, "r²SCAN+rVV10": 4.74, "optB88-vdW": 4.22, "RPBE": 5.4}, "in_rev-vdW-DF2": {"copies_by_their_bonds": {"Co to 3 Co and 4 Si": 2}, "bonds_to_the_slab_Å": {"Co–Co": "2.74 to 2.75", "Co–Si": "2.47 to 2.62"}, "to_the_nearest_other_copy_Å": "5.24", "mean_bader_charge_e": 0.12, "work_function_eV": 3.83, "largest_move_of_a_slab_atom_Å": 0.11, "structure_Å": "Co 7.64 1.89 1.05; C 8.40 0.96 2.76; C 6.97 0.89 2.76; C 6.46 2.22 2.75; C 7.58 3.12 2.74; C 8.78 2.34 2.74; Co -5.47 9.45 1.05; C -4.74 8.50 2.76; C -4.32 9.87 2.75; C -5.50 10.69 2.74; C -6.64 9.82 2.74; C -6.17 8.47 2.76"}}, {"copies": 3, "per_nm²": 2.0, "each_further_copy_eV": {"rev-vdW-DF2": 4.38, "r²SCAN+rVV10": 5.03, "optB88-vdW": 4.47, "RPBE": 5.73, "range": "1.35 eV, 28% of their mean size (0.65 eV without RPBE)", "signs": "agree"}, "mean_of_all_copies_eV": {"rev-vdW-DF2": 4.2, "r²SCAN+rVV10": 4.83, "optB88-vdW": 4.3, "RPBE": 5.51}, "in_rev-vdW-DF2": {"copies_by_their_bonds": {"Co to 3 Co and 4 Si": 3}, "bonds_to_the_slab_Å": {"Co–Co": "2.74 to 2.75", "Co–Si": "2.47 to 2.62"}, "to_the_nearest_other_copy_Å": "5.25", "mean_bader_charge_e": 0.07, "work_function_eV": 3.47, "largest_move_of_a_slab_atom_Å": 0.12, "structure_Å": "Co 7.65 9.46 1.05; C 8.50 8.60 2.75; C 7.08 8.41 2.76; C 6.46 9.70 2.75; C 7.50 10.69 2.73; C 8.76 10.01 2.73; Co 1.10 5.68 1.05; C 1.94 4.81 2.75; C 0.52 4.63 2.76; C -0.09 5.92 2.75; C 0.96 6.90 2.73; C 2.21 6.22 2.73; Co 7.65 1.89 1.05; C 8.49 1.03 2.75; C 7.07 0.85 2.76; C 6.47 2.14 2.75; C 7.51 3.12 2.73; C 8.76 2.43 2.73"}}, {"copies": 4, "per_nm²": 2.7, "each_further_copy_eV": {"rev-vdW-DF2": 4.56, "r²SCAN+rVV10": 5.33, "optB88-vdW": 4.55, "RPBE": 6.11, "range": "1.56 eV, 30% of their mean size (0.78 eV without RPBE)", "signs": "agree"}, "mean_of_all_copies_eV": {"rev-vdW-DF2": 4.29, "r²SCAN+rVV10": 4.96, "optB88-vdW": 4.36, "RPBE": 5.66}, "in_rev-vdW-DF2": {"copies_by_their_bonds": {"Co to 3 Co and 4 Si": 4}, "bonds_to_the_slab_Å": {"Co–Co": "2.72 to 2.73", "Co–Si": "2.50 to 2.63"}, "to_the_nearest_other_copy_Å": "4.28", "mean_bader_charge_e": 0.03, "work_function_eV": 3.42, "largest_move_of_a_slab_atom_Å": 0.1, "structure_Å": "Co 1.08 5.65 1.07; C -0.06 5.13 2.75; C 1.18 4.41 2.75; C 2.25 5.36 2.78; C 1.67 6.67 2.80; C 0.24 6.53 2.78; Co 7.65 5.69 1.07; C 7.55 6.94 2.74; C 8.78 6.22 2.75; C 8.48 4.82 2.78; C 7.05 4.68 2.80; C 6.48 5.99 2.78; Co 4.35 11.33 1.07; C 3.22 10.81 2.75; C 4.45 10.08 2.75; C 5.52 11.02 2.78; C 4.95 12.34 2.80; C 3.53 12.20 2.78; Co -2.17 11.37 1.07; C -1.05 11.92 2.75; C -1.32 10.52 2.78; C -2.74 10.33 2.80; C -3.35 11.63 2.78; C -2.31 12.61 2.75"}}, {"copies": 5, "per_nm²": 3.4, "each_further_copy_eV": {"rev-vdW-DF2": 7.3, "r²SCAN+rVV10": 8.64, "optB88-vdW": 7.04, "RPBE": 9.22, "range": "2.18 eV, 27% of their mean size (1.60 eV without RPBE)", "signs": "agree"}, "mean_of_all_copies_eV": {"rev-vdW-DF2": 4.89, "r²SCAN+rVV10": 5.69, "optB88-vdW": 4.9, "RPBE": 6.37}, "in_rev-vdW-DF2": {"copies_by_their_bonds": {"Co to 2 Co and 4 Si": 2, "Co to 3 Co and 4 Si": 2, "Co to 1 Co and 3 Si": 1}, "bonds_to_the_slab_Å": {"Co–Co": "2.45 to 2.77", "Co–Si": "2.24 to 2.84"}, "to_the_nearest_other_copy_Å": "3.14 to 3.43", "mean_bader_charge_e": -0.12, "work_function_eV": 4.17, "largest_move_of_a_slab_atom_Å": 0.4, "structure_Å": "Co 11.88 1.90 1.57; C 12.55 2.78 3.39; C 11.30 3.34 3.00; C 10.34 2.29 2.96; C 11.01 1.07 3.30; C 12.37 1.39 3.57; Co 4.53 3.68 1.10; C 3.44 3.54 2.88; C 4.33 2.43 2.76; C 5.67 2.95 2.70; C 5.59 4.37 2.77; C 4.22 4.74 2.87; Co 1.09 9.71 1.04; C 0.03 9.39 2.81; C 0.22 10.79 2.60; C 1.62 11.04 2.54; C 2.29 9.78 2.73; C 1.31 8.77 2.89; Co 1.01 5.62 0.73; C -0.84 6.38 3.18; C -0.85 6.80 4.50; C 0.40 6.44 5.10; C 1.18 5.80 4.13; C 0.43 5.76 2.90; Co 7.77 9.21 1.09; C 6.96 8.25 2.76; C 8.37 7.99 2.68; C 9.05 9.24 2.75; C 8.07 10.28 2.85; C 6.78 9.66 2.87"}}, {"copies": 6, "per_nm²": 4.0, "each_further_copy_eV": {"rev-vdW-DF2": 7.03, "r²SCAN+rVV10": 8.08, "optB88-vdW": 6.88, "RPBE": 9.01, "range": "2.13 eV, 27% of their mean size (1.20 eV without RPBE)", "signs": "agree"}, "mean_of_all_copies_eV": {"rev-vdW-DF2": 5.25, "r²SCAN+rVV10": 6.09, "optB88-vdW": 5.23, "RPBE": 6.81}, "in_rev-vdW-DF2": {"copies_by_their_bonds": {"Co to 3 Co and 4 Si": 4, "C to 1 Si; Co to 3 Co and 4 Si": 1, "Co to 1 Co and 3 Si": 1}, "bonds_to_the_slab_Å": {"Co–Co": "2.46 to 2.78", "Co–Si": "2.27 to 2.58", "C–Si": "2.03"}, "to_the_nearest_other_copy_Å": "3.12 to 3.27", "mean_bader_charge_e": -0.26, "work_function_eV": 4.52, "largest_move_of_a_slab_atom_Å": 0.52, "structure_Å": "Co -2.16 3.78 0.77; C -4.40 5.55 2.81; C -3.27 6.14 2.11; C -2.14 5.20 2.32; C -2.66 4.06 2.97; C -4.03 4.32 3.30; Co 1.08 5.71 0.76; C 2.62 6.26 4.71; C 1.62 5.28 5.04; C 0.79 5.11 3.95; C 1.25 5.97 2.87; C 2.39 6.69 3.41; Co -5.38 9.38 0.77; C -5.90 9.77 4.93; C -5.10 9.91 3.82; C -5.47 8.89 2.84; C -6.55 8.14 3.47; C -6.81 8.67 4.71; Co 4.51 3.58 1.02; C 3.84 2.43 2.62; C 3.52 3.80 2.84; C 4.73 4.54 2.86; C 5.81 3.63 2.63; C 5.26 2.32 2.49; Co 4.20 11.32 1.02; C 4.72 12.24 2.82; C 5.20 10.91 2.80; C 4.09 10.03 2.64; C 2.91 10.83 2.55; C 3.30 12.20 2.67; Co -1.03 9.50 1.64; C -1.68 10.51 3.37; C -0.25 10.53 3.31; C 0.21 9.18 3.34; C -0.94 8.33 3.43; C -2.09 9.15 3.45"}}, {"copies": 7, "per_nm²": 4.7, "each_further_copy_eV": {"rev-vdW-DF2": 7.46, "r²SCAN+rVV10": 7.48, "optB88-vdW": 7.36, "RPBE": 9.52, "range": "2.16 eV, 27% of their mean size (0.12 eV without RPBE)", "signs": "agree"}, "mean_of_all_copies_eV": {"rev-vdW-DF2": 5.57, "r²SCAN+rVV10": 6.29, "optB88-vdW": 5.53, "RPBE": 7.2}, "in_rev-vdW-DF2": {"copies_by_their_bonds": {"Co to 3 Co and 4 Si": 3, "Co to 2 Co and 4 Si": 2, "Co to 1 Co and 2 Si": 1, "Co to 1 Co and 3 Si": 1}, "bonds_to_the_slab_Å": {"Co–Co": "2.36 to 2.73", "Co–Si": "2.24 to 2.82"}, "to_the_nearest_other_copy_Å": "2.95 to 3.20", "mean_bader_charge_e": -0.19, "work_function_eV": 4.59, "moment_of_the_cell_μB": 2.33, "largest_move_of_a_slab_atom_Å": 0.65, "structure_Å": "Co 7.53 9.41 0.83; C 6.69 9.11 5.06; C 6.17 8.97 3.79; C 7.07 9.59 2.84; C 8.13 10.18 3.64; C 7.92 9.86 4.97; Co 11.10 0.86 1.41; C 10.78 0.63 3.62; C 10.02 1.69 3.06; C 10.93 2.60 2.42; C 12.24 2.04 2.55; C 12.15 0.85 3.34; Co 1.38 9.24 1.05; C 1.01 8.06 2.72; C 0.56 9.38 2.95; C 1.68 10.25 2.83; C 2.83 9.46 2.54; C 2.42 8.10 2.47; Co 2.35 3.89 1.64; C 3.35 4.74 3.38; C 3.51 3.32 3.36; C 2.21 2.74 3.46; C 1.27 3.80 3.58; C 1.97 5.02 3.52; Co -2.18 7.50 0.82; C -2.68 7.52 4.04; C -1.96 7.13 2.85; C -1.30 5.87 3.19; C -1.66 5.51 4.47; C -2.52 6.55 5.01; Co 7.54 5.50 0.99; C 8.59 5.28 2.79; C 7.81 6.47 2.82; C 6.44 6.09 2.63; C 6.38 4.67 2.49; C 7.72 4.18 2.59; Co 4.39 0.02 0.85; C 6.52 1.26 4.31; C 5.71 0.30 5.02; C 4.74 -0.18 4.17; C 4.90 0.45 2.87; C 6.02 1.36 3.02"}}], "denser_layers": "With 8 copies PET-MAD's relaxations left no such layer: a copy rose out of contact with the slab (33 starts); two copies came within bonding distance (28 starts); a copy broke up (3 starts). DFT didn't try that count. So the last row is where the search ended, and a real layer may saturate before or after it.", "whether_the_methods_agree_on_further_copies": {"margin_eV": 0.05, "on_each_member's_sign": {"agree": 7, "disagree": 0}, "on_each_pair's_order": {"agree": 19, "disagree": 2}}, "run_times": ["a search for a fragment's layers with the learned potential PET-MAD (232 atoms): 5,628 s on 16 vCPUs (AMD EPYC).", "anneals by molecular dynamics, and relaxations with a learned potential, and not DFT, 7 runs (155 to 221 atoms): 134 to 155 s each on one shared H100.", "relaxations with a learned potential, and not DFT, 7 runs (155 to 221 atoms): 2 to 5 s each on one shared H100.", "rev-vdW-DF2 relaxation of a slab in our DFT code, 24 runs (144 to 221 atoms): 66 to 3,713 s each on 16 vCPUs (AMD EPYC).", "rev-vdW-DF2 single point on a slab in our DFT code, with a search for lower electronic states, 7 runs (144 to 199 atoms): 41 to 1,139 s each on 16 vCPUs (AMD EPYC).", "r²SCAN+rVV10 single point on a slab in our DFT code, with a search for lower electronic states, 6 runs (144 to 199 atoms): 256 to 551 s each on 16 vCPUs (AMD EPYC).", "optB88-vdW single point on a slab in our DFT code, with a search for lower electronic states, 6 runs (144 to 199 atoms): 76 to 182 s each on 16 vCPUs (AMD EPYC).", "RPBE single point on a slab in our DFT code, with a search for lower electronic states, 6 runs (144 to 199 atoms): 65 to 140 s each on 16 vCPUs (AMD EPYC).", "rev-vdW-DF2 single point on a slab in our DFT code, with a search for lower electronic states, 2 runs (210 to 221 atoms): 646 to 766 s each on 32 vCPUs (AMD EPYC).", "r²SCAN+rVV10 single point on a slab in our DFT code, with a search for lower electronic states, 2 runs (210 to 221 atoms): 303 to 3,343 s each on 32 vCPUs (AMD EPYC).", "optB88-vdW single point on a slab in our DFT code, with a search for lower electronic states, 2 runs (210 to 221 atoms): 80 to 694 s each on 32 vCPUs (AMD EPYC).", "RPBE single point on a slab in our DFT code, with a search for lower electronic states, 2 runs (210 to 221 atoms): 66 to 920 s each on 32 vCPUs (AMD EPYC)."]}